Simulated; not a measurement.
{"formula": "InAs", "space_group": "F-43m", "property": "the elastic constants, and the bulk, shear and Young's moduli", "method": {"name": "small strains, starting from the crystal as relaxed in revTPSS", "program": "VASP 6.6.1", "run_in": "revTPSS", "as_run": ["VASP strained the relaxed crystal, in revTPSS."], "in_general": "The cell is strained slightly along each independent direction, its atoms are relaxed, and the elastic constants are read from the stresses, in the ground state's own method and magnetic order. The moduli are Hill's means for a dense polycrystal at 0 K. They say how a perfect crystal gives at first, and nothing of when it yields or breaks. Our DFT code, VASP or ABINIT gives the forces and stresses, and our own scripts fit the constants to them. Outside our DFT code they also relax the atoms, and they correct VASP's stress for its cutoff."}, "notes": ["VASP strained the relaxed crystal, in revTPSS."], "values": {"bulk_modulus_in_GPa": 53, "shear_modulus_in_GPa": 25, "Young's_modulus_in_GPa": 66}, "structure": {"cell": {"a": 6.107}, "sites": [["In", "4a", 0, 0, 0], ["As", "4c", 0.25, 0.25, 0.25]], "relaxed_in": "revTPSS", "starting_structure": "a measured one from the Crystallography Open Database"}, "notes_on_the_results": {"notes": ["Elastic constants in GPa (atoms relaxed under strains of about 2%): C₁₁ = 74.6, C₁₂ = 41.7, C₄₄ = 33.8.", "A polycrystal, by Hill's mean: bulk modulus 52.7 GPa, shear modulus 25.3 GPa, Young's modulus 65.5 GPa, Poisson's ratio 0.29."]}, "run_times": {"this_calculation": ["The learned potential PET-OMat, finite-difference Hessian to precondition DFT's relaxation, 2 runs (2 atoms): 13 to 14 s each on 4 vCPUs (AMD EPYC).", "VASP, revTPSS relaxation in a fixed cell for the elastic constants, 2 runs (2 atoms, 19×19×19 k-mesh, 3 steps): 11 to 12 min each on 16 vCPUs.", "Together these used 5.9 vCPU-hours."]}}